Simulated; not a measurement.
{"formula": "Na3TlIn2Br6", "space_group": "C2/m", "property": "relaxed structure and formation energy", "method": {"name": "r²SCAN+rVV10", "program": "our DFT code"}, "notes": ["A learned potential took the relaxation's first steps, and DFT finished it. No distortion of lower symmetry was looked for, except any that an order of spins or orbitals brings, so the crystal may be unstable against one.", "The values with spin–orbit coupling rest on a further run, with no atom moved. All the others leave it out. In our tests on six compounds, our DFT code and VASP differed by 0.01 eV per atom on average in the coupling's effect on the formation energy.", "The hull is built from a list of measured and predicted phases of these elements, in the same method. Most of those were relaxed by a learned potential and then loosely by DFT, which in a few left the potential's cell as it was.", "Without spin–orbit coupling, which lowers free atoms of Tl, Pb, Bi and Po, the cohesive energy is too high.", "A label such as Na1 counts that element's sites, in the structure's order.", "The formation energy is relative to bcc Na, hcp Tl, fcc In and solid Br₂.", "Our list of phases has no other structure of this formula, so none was compared.", "Without spin–orbit coupling, the gap in r²SCAN+rVV10 of a halide of Tl or Pb is typically about 10% too narrow."], "structure": {"cell": {"a": 19.586, "b": 4.296, "c": 9.059, "beta": 107.56}, "sites": [["Na", "2a", 0, 0, 0], ["Na", "4i", 0.3339, 0, 0.6654], ["Tl", "2c", 0, 0, 0.5], ["In", "4i", 0.3325, 0, 0.1641], ["Br", "4i", 0.1586, 0, 0.1039], ["Br", "4i", 0.1748, 0, 0.5669], ["Br", "4i", 0.4934, 0, 0.7702]], "relaxed_in": "r²SCAN+rVV10", "before_relaxation": {"source": "a calculated one from the Alexandria database", "space_group": "C2/m", "cell": {"a": 19.851, "b": 4.448, "c": 9.143, "beta": 105.55}, "sites": [["Na", "2a", 0, 0, 0], ["Na", "4i", 0.3334, 0, 0.6669], ["Tl", "2c", 0, 0, 0.5], ["In", "4i", 0.3329, 0, 0.1664], ["Br", "4i", 0.16, 0, 0.1008], ["Br", "4i", 0.1743, 0, 0.5669], ["Br", "4i", 0.4931, 0, 0.7688]]}}, "values": {"formation_energy_eV_per_atom": -1.263, "energy_above_hull_meV_per_atom": 43, "cohesive_energy_eV_per_atom": 2.92, "band_gap_eV": 2.51, "gap_is_direct": false, "least_direct_gap_eV": 2.78, "density_g_per_cm3": 4.49, "volume_Å3_per_atom": 30.28, "magnetic_order": "none", "formation_energy_with_spin_orbit_eV_per_atom": -1.244, "band_gap_with_spin_orbit_eV": 2.42, "least_direct_gap_with_spin_orbit_eV": 2.7, "dimensions_of_bonding": 3, "is_polar": false, "nearest_neighbours_Å": {"Na–Br": 2.96, "In–Br": 3.28, "Tl–Br": 3.29}, "neighbours": {"Na1 and Na2": "6 Br at 2.96 to 2.98 Å [NaBr₆ octahedron, angles 87 to 93°]", "Tl": "6 Br at 3.29 Å [TlBr₆ octahedron, angles 82 to 98°]", "In": "6 Br (4 at 3.28 and 2 at 3.29 Å) [InBr₆ octahedron, angles 81 to 99°]", "Br1": "3 Na (1 at 2.96 and 2 at 2.97 Å) and 3 In (1 at 3.28 and 2 at 3.29 Å)", "Br2": "3 Na (1 at 2.97 and 2 at 2.98 Å), 2 In at 3.28 Å and 1 Tl at 3.29 Å", "Br3": "3 Na (2 at 2.97 and 1 at 2.98 Å), 1 In at 3.28 Å and 2 Tl at 3.29 Å"}, "lowest_mixture_of_other_formulas": [{"formula": "NaBr", "space_group": "Fm-3m", "share_of_atoms": 0.5, "formation_energy_eV_per_atom": -1.8, "structure_is_from": "the Materials Project"}, {"formula": "InBr", "space_group": "Cmcm", "share_of_atoms": 0.333, "formation_energy_eV_per_atom": -0.741, "structure_is_from": "the Materials Project"}, {"formula": "TlBr", "space_group": "Pm-3m", "share_of_atoms": 0.167, "formation_energy_eV_per_atom": -0.954, "structure_is_from": "the Materials Project"}], "energy_above_that_mixture_meV_per_atom": 43}, "notes_on_the_results": {"notes": ["Through its 6 Br, Na1 shares edges with 6 Na, 2 Tl and 4 In, and corners with 4 Tl and 2 In. Through its 6 Br, Na2 shares edges with 6 Na, 2 Tl and 4 In, and corners with 1 Tl and 5 In. Through its 6 Br, Tl shares edges with 6 Na, 2 Tl and 4 In, and corners with 6 Na. Through its 6 Br, In shares edges with 6 Na, 2 Tl and 4 In, and corners with 6 Na.", "No moments survive from a start with parallel spins.", "The band gap is indirect, from the zone-boundary point k = (1, 0, −0.5) to the zone-boundary point k = (1, 0, 0). The least direct gap lies at a point near k = (0.83, 0, 0.25). Here k is in the reciprocal axes of the conventional cell."], "on_the_method": {"known_error": "On compounds with a large volume per atom in our tests, it missed measured formation enthalpies by 0.06 eV per atom and volumes by 1.7% on average. Its competing phases and elements may have used any of our builds. Put on one zero, their energies agreed within 0.13 meV per atom in nine of ten, but about one magnetic run in fifty ended in another state."}}, "run_times": {"relaxation_and_ground_state": ["The learned potential PET-MAD, first guess at the structure, which DFT may not use (12 atoms): 15 s on 4 vCPUs (AMD EPYC).", "Our DFT code, r²SCAN+rVV10 single point, 2 runs (12 atoms): 11 s (20 k-points) and 17 s (24 k-points, spin-polarised) on 4 vCPUs (Intel Xeon).", "Our DFT code, r²SCAN+rVV10 relaxation, 2 runs (12 atoms): 8 s (108 k-points, 2 steps) and 12 s (24 k-points, 9 steps) on 16 vCPUs.", "Our DFT code, r²SCAN+rVV10 single point with band energies, 2 runs (12 atoms, 24 k-points): 9 s (bands at 65 k-points) and 10 s (bands at 43 k-points) on 16 vCPUs (Intel Xeon).", "Our DFT code, r²SCAN+rVV10+SOC single point with band energies (12 atoms, 20 k-points, bands at 12 k-points): 14 s on 16 vCPUs (Intel Xeon).", "Together these used 17 vCPU-minutes."]}}